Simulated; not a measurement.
{"formula": "Lu2Sn2O7", "space_group": "Fd-3m", "property": "core-level shift in X-ray photoemission", "of": {"line": "O 1s", "reference": "IrO₂, in space group 136"}, "method": {"name": "r²SCAN without spin–orbit coupling, with a core electron taken out of one atom in a supercell of 88 atoms, and the valence electrons relaxed (ΔSCF). Our own script subtracts the reference crystal's result", "program": "VASP 6.6.1, with our DFT code and pydefect 0.10.1 for a charged supercell's images", "known_error": "In our tests on 16 lines of oxides with a gap, 11 shifts were 0.4 to 1.5 eV above the measured ones, by 1.1 on average, and the others, which were Ti's and those of the narrow-gap Bi₂O₂Se, were up to 0.8 below them."}, "notes": ["The hole leaves the supercell charged. The screening part includes a correction of +0.49 eV for its periodic images, with the electrons' permittivity of 4.1 that our DFT code gives in r²SCAN.", "Counted from the valence band's top, as the known error's measurements of such crystals are too, a shift tells as much of that top as of the atom's charge. Counted from the Fermi level, as most spectra are, the line would lie higher by up to that top's real distance from the conduction band. The top is r²SCAN's, whose error differs between kinds of state, so a small shift between two crystals with unlike tops may be the functional's.", "The f states of Lu are treated as ordinary bands, without spin–orbit coupling or a correction for their correlation. If they lie at the valence band's top, the energy, which is counted from there, is less sure than usual.", "The sites of O are numbered as the structure lists them, and a value without a site is the mean over its atoms.", "A positive shift is a higher binding energy than the reference's. The initial-state part is from the level's depth in the ground state, and the screening part is positive where the hole is screened less well than in the reference. Satellites, vibrations and surfaces are left out.", "The level's depth is from the crystal's own cell, and the screening part from two runs of the supercell with the same settings, with the hole and without. There the hole's atom is a species of its own, and the others may have softer PAW files.", "The reference was calculated at its measured structure.", "The remaining notes are on the crystal's structure and ground state.", "The gap in r²SCAN is typically 20 to 30% too narrow, by our tests."], "values": {"binding_energy_from_the_valence_band_top_eV": 528.19, "binding_energy_shift_eV": -1.81, "initial_state_part_eV": -3.48, "screening_part_eV": 1.66, "binding_energy_from_the_valence_band_top_by_site_eV": {"O1": 528.13, "O2": 528.2}, "binding_energy_shift_by_site_eV": {"O1": -1.87, "O2": -1.8}, "initial_state_part_by_site_eV": {"O1": -3.62, "O2": -3.45}, "screening_part_by_site_eV": {"O1": 1.75, "O2": 1.65}, "counted_from": "the valence band's top", "reference_counted_from": "the Fermi level"}, "structure": {"origin_choice": 2, "cell": {"a": 10.3}, "sites": [["Lu", "16c", 0, 0, 0], ["Sn", "16d", 0.5, 0.5, 0.5], ["O", "8a", 0.125, 0.125, 0.125], ["O", "48f", 0.4098, 0.125, 0.125]], "relaxed_in": "r²SCAN", "starting_structure": "a calculated one from the Materials Project"}, "ground_state": {"method": "r²SCAN", "program": "our DFT code", "energy_above_hull_meV_per_atom": 0, "magnetic_order": "none"}, "run_times": {"this_property": ["Our DFT code, r²SCAN DFPT permittivity and Born charges with their ground state (22 atoms, 4×4×4 k-mesh, 4×4×4 k-mesh for the density and further k-points of its own for the field's response): 16 s on 16 vCPUs (AMD EPYC).", "pydefect, image-charge correction: 2 s on 4 vCPUs (AMD EPYC).", "Its runs, timed or not, include those on its reference."]}}